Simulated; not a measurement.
{"formula": "AgCu2O2(SO4)2", "space_group": "C2/m", "property": "magnetic ground state among collinear orders", "method": {"name": "r²SCAN", "program": "dft", "known_error": "On oxides and halides that come out as metals without a U in our tests, it told rightly whether a magnet has a net moment or is an antiferromagnet in 25 of 44, and gave moments to 32 of 38 that have no magnetic order. Its competing phases and elements may have used one too. Put on one zero, their energies agreed within 0.13 meV per atom in nine of ten, but about one magnetic run in fifty ended in another state."}, "notes": ["The moments are spins alone, and a site's is that within a sphere whose radius is about 0.4 of its atom's shortest bond.", "A label such as O1 counts that element's sites, in the structure's order.", "r²SCAN binds monovalent Cu in oxides too weakly against divalent Cu and the metal, by about 0.1 eV for each Cu atom in our test against measurement. So it makes Cu₂O unstable against CuO and Cu, though the real one is stable.", "Without a U, r²SCAN can turn an insulating oxide or halide with moments into a metal.", "r²SCAN can give a metal moments that are too large, or that the real one lacks, and can choose the wrong order."], "caution": "Some of these results are doubtful; see the notes after them.", "structure": {"cell": {"a": 8.705, "b": 5.9, "c": 7.951, "beta": 119.39}, "sites": [["Ag", "2a", 0, 0, 0], ["Cu", "4f", 0.25, 0.25, 0.5], ["S", "4i", 0.4255, 0, 0.208], ["O", "4i", 0.1628, 0, 0.545], ["O", "4i", 0.306, 0, 0.0026], ["O", "4i", 0.3355, 0, 0.3222], ["O", "8j", 0.0421, 0.2905, 0.2568]], "relaxed_in": "r²SCAN", "starting_structure": "a calculated one from the Materials Project"}, "values": {"magnetic_order": "ferromagnetic", "kind_of_order_is_decided_in_this_method": false, "net_moment_μB_per_formula_unit": 1.0, "magnetisation_T": 0.066, "site_moments_μB": {"Cu": 0.06, "O1": 0.37}, "spin_polarisation_at_fermi_level_percent": -99, "whole_band_gap_of_the_insulating_spin_eV": 0.53, "list_of_orders": [{"order": "parallel spins", "energy_meV_per_magnetic_atom": 0}, {"order": "spins opposed in none of the O1–O1 pairs at 2.56 Å, none at 3.55 Å, none at 6.25 Å and all at 6.72 Å", "energy_meV_per_magnetic_atom": 0.0}, {"order": "spins opposed in all of the O1–O1 pairs at 2.56 Å, none at 3.55 Å, all at 6.25 Å and none at 6.72 Å", "energy_meV_per_magnetic_atom": 11.0}, {"order": "spins opposed in all of the O1–O1 pairs at 2.56 Å, none at 3.55 Å, all at 6.25 Å and all at 6.72 Å", "energy_meV_per_magnetic_atom": 12.2}]}, "ground_state": {"method": "r²SCAN", "program": "dft", "energy_above_hull_meV_per_atom": 147}, "notes_on_the_results": {"notes": ["By their coarse meshes of k-points, the list's energies can be several meV off.", "The polarisation is averaged over about 0.1 eV, and is negative since it favours the minority spin.", "The magnetic order is undecided, since the lowest states are too close to rank with confidence. One of them has opposed spins and no net moment, and the values are for another.", "This is the lowest state found from 14 collinear starts. The list's distances and energies, per magnetic atom, are from rougher runs with fewer k-points, on the structure relaxed from parallel spins. With the full k-points, and relaxed only where that promised a gain, the best other state lies within 0.1 meV per magnetic atom of it. The list leaves out further states, from +16.0 up. The atoms that count as magnetic here are 1/5 of the O.", "It is a half-metal, with its gap in the majority spin."]}}